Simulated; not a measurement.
{"formula": "ScCu2Si3", "space_group": "C2/m", "property": "plasma frequency and Fermi velocity", "method": {"name": "r²SCAN", "program": "The DFT code and BoltzTraP2 26.3.1", "known_error": "In our tests on 28 metals, its plasma frequencies missed the measured ones by 13% in the median and were mostly too high, most of all in the magnets Fe and FeSn, at 1.7 and 2.6 times the measured."}, "notes": ["BoltzTraP2 interpolated the bands from 2414 irreducible k-points. The sums over the Fermi surface are at 300 K, without spin–orbit coupling. The plasma frequency is Drude's, unscreened. All electrons are taken to have one mean free path λ, which isn't calculated. Correlations that make electrons heavier are left out."], "values": {"plasma_frequency_eV": 3.66, "rms_fermi_velocity_1e5_m_per_s": 5.9, "resistivity_times_mean_free_path_1e-16_ohm_m2": 23.5, "lowest_plasma_frequency_eV": 2.58, "highest_plasma_frequency_eV": 4.27, "resistivity_times_mean_free_path_along_best_axis_1e-16_ohm_m2": 18.7, "resistivity_times_mean_free_path_along_worst_axis_1e-16_ohm_m2": 38.5}, "structure": {"cell": {"a": 5.453, "b": 5.483, "c": 12.242, "beta": 102.82}, "sites": [["Sc", "4i", 0.151, 0, 0.7969], ["Cu", "4g", 0, 0.2496, 0], ["Cu", "4i", 0.4185, 0, 0.3007], ["Si", "4i", 0.3058, 0, 0.1124], ["Si", "8j", 0.1838, 0.2245, 0.403]], "relaxed_in": "r²SCAN", "starting_structure": "a calculated one from the Alexandria database"}, "ground_state": {"method": "r²SCAN", "program": "dft", "energy_above_hull_meV_per_atom": 89, "magnetic_order": "none"}, "notes_on_the_results": {"notes": ["The plasma frequency is 4.27 eV at 11° from a, 3.91 along b and 2.58 at 11° from the normal to the ab plane, with a root mean square of 3.66. On their own k-mesh, these sums have 0.22 states per eV and atom at the Fermi level.", "The resistivity times λ is 18.7 × 10⁻¹⁶ Ω m² at 11° from a, 20.7 along b and 38.5 at 11° from the normal to the ab plane, with a harmonic mean of 23.5."]}, "run_times": {"this_property": ["r²SCAN single point with band energies, 8 runs (12 atoms, 300 k-points): from 9 s (bands at 320 k-points) to 42 s (bands at 1,207 k-points) on 16 vCPUs, summing to 3.1 min.", "BoltzTraP2, band interpolation and Boltzmann transport, 4 runs (12 atoms, 4 bands): from 3 s (138 irreducible k-points) to 23 s (2,414 irreducible k-points) on 4 vCPUs (Intel Xeon), summing to 35 s.", "Together these used 53 vCPU-minutes."]}}